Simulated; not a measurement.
{"formula": "La2Pd4AuSb3", "space_group": "P-4m2", "property": "optical response and colour of a metal", "method": {"name": "r²SCAN", "program": "dft", "known_error": "In our tests on 21 metals, its reflectance near 633 nm missed the measured one by 4 percentage points in the median, but by 19 to 28 in copper, TiN and AuAl₂, and in an earlier test by 38 in VN."}, "notes": ["The spectrum is that of independent particles, without local fields or spin–orbit coupling. The free electrons' damping isn't calculated, but taken as 0.1 eV. The transitions between bands are smeared by 0.1 eV, and their lifetimes, which would smooth peaks and dips, are left out.", "A reflectance is a flat surface's at normal incidence, and the colour is that of its mirror reflection in daylight. They and ε are means over polarisations. The film is free-standing and has that mean ε, and the sunlight is AM1.5G. The sphere is far smaller than the wavelength, and a value for a range is a mean over photon energy.", "r²SCAN misplaces the f levels of La, so the transitions from or to them are unreliable.", "The lowest plasmon is taken as the first energy at which ε₁ rises through zero with an ε₂ under 2, or under 5 if that zero is sharp. The strongest peak of energy loss can lie far higher. Over 8 eV ε₁ often grazes zero, so the plasmon can be many eV wide, and another zero could have counted. Its energy hasn't been tested against measurement."], "values": {"unscreened_plasma_energy_of_free_electrons_eV": 3.58, "least_unscreened_plasma_energy_over_polarisations_eV": 2.25, "polarisation_of_plasmon_and_onset": "across c", "lowest_plasmon_eV": 11.87, "interband_onset_eV": null, "reflectance_percent": {"450 nm": 40, "550 nm": 47, "633 nm": 46, "650 nm": 46}, "permittivity_at_633_nm": {"ε1": 3.3, "ε2": 15}, "interband_ε2": {"0.5 eV": 79, "0.75 eV": 30, "1 eV": 19, "1.25 eV": 23, "1.5 eV": 17, "2 eV": 15, "3 eV": 11, "5 eV": 7.2}, "colour_CIELAB": {"L*": 74, "a*": -3, "b*": 7, "C*": 7}, "sunlight_absorbed_by_an_opaque_piece_percent": 47, "daylight_through_a_10_nm_film_percent": 31, "width_of_hyperbolic_range_eV": 0.0, "absorption_of_a_small_sphere_in_water_um2_per_um3": {"400 to 700 nm": 19, "700 to 1350 nm": 7.6}, "mean_interband_ε2_from_800_to_2500_nm": 28}, "structure": {"cell": {"a": 4.589, "c": 10.614}, "sites": [["La", "2g", 0, 0.5, 0.2473], ["Pd", "1a", 0, 0, 0], ["Pd", "1b", 0.5, 0.5, 0], ["Pd", "2g", 0, 0.5, 0.6277], ["Au", "1c", 0.5, 0.5, 0.5], ["Sb", "1d", 0, 0, 0.5], ["Sb", "2g", 0, 0.5, 0.8695]], "relaxed_in": "r²SCAN", "starting_structure": "a calculated one from the Alexandria database"}, "ground_state": {"method": "r²SCAN", "program": "dft", "energy_above_hull_meV_per_atom": 9, "magnetic_order": "none"}, "notes_on_the_results": {"notes": ["The free electrons' plasma energy is 3.58 eV (4.1 across c and 2.2 along c). The plasmon is given for light polarised across c, where the crystal conducts best. That polarisation's ε₁ first rises through zero at 1.10 eV, but with an ε₂ of 18 that is too damped to count as a plasmon. The lowest zero that is sharp, or has little loss, is the plasmon at 11.87 eV.", "For light polarised across c, the ε₂ of the transitions between bands is already over 1 at 0.3 eV, the lowest energy that is looked at, so no onset is given. A clear window, in which it stays under 1 just above the plasmon, is looked for only where the plasmon lies under 5 eV.", "At 633 nm, by axis, ε is 5.6 + 17i across c and −1.4 + 10i along c.", "The absorption of a small sphere of it in water has no strong, clear peak between 0.5 and 5 eV, but rises to 56 μm² per μm³ by 5 eV. The sphere's plasmon needs ε₁ near −3.5 and a small ε₂.", "From 1.45 eV to 2.10 eV, ε₁ is negative for one polarisation and positive for another, and that is the widest of several such stretches. But to count as hyperbolic it has to be larger in size than ε₂ in both, and no such range is 0.05 eV wide. Within that stretch it comes nearest at 1.82 eV, where ε is 4.8 + 14i across c and −3.8 + 11i along c."]}, "run_times": {"this_property": ["r²SCAN single point with independent-particle optics (10 atoms, 256 k-points, 128-point k-mesh for the optics, 189 bands, k·p interpolation between the k-points): 2.7 min on 4 vCPUs (AMD EPYC)."]}}